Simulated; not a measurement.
{"formula": "Zr", "space_group": "R-3m", "property": "relaxed structure and formation energy", "method": {"name": "r²SCAN", "program": "dft", "known_error": "On elements in our tests, it missed measured volumes by 1.5% on average. Its competing phases and elements may have used any of our builds. Put on one zero, their energies agreed within 0.13 meV per atom in nine of ten, but about one magnetic run in fifty ended in another state."}, "notes": ["A learned potential took the relaxation's first steps, and DFT finished it. No distortion of lower symmetry was looked for, except any that an order of spins or orbitals brings, so the crystal may be unstable against one.", "The hull is built from a list of measured and predicted phases of these elements, in the same method. Most of those were relaxed by a learned potential and then loosely by DFT, which in a few left the potential's cell as it was.", "In our tests the cohesive energies of 22 transition metals missed by 0.4 eV per atom on average, and a compound carries its elements' errors in proportion.", "The states at the Fermi level are averaged over about 0.1 eV.", "A label such as Zr1 counts that element's sites, in the structure's order."], "structure": {"cell": {"a": 3.239, "c": 23.323}, "sites": [["Zr", "3a", 0, 0, 0], ["Zr", "6c", 0, 0, 0.2229]], "relaxed_in": "r²SCAN", "before_relaxation": {"source": "a calculated one from the Open Quantum Materials Database", "space_group": "R-3m", "cell": {"a": 3.218, "c": 23.421}, "sites": [["Zr", "3a", 0, 0, 0], ["Zr", "6c", 0, 0, 0.2227]]}}, "values": {"formation_energy_eV_per_atom": 0.043, "energy_above_hull_meV_per_atom": 43, "cohesive_energy_eV_per_atom": 5.65, "band_gap_eV": 0.0, "states_at_fermi_level_per_eV_per_atom": 1.02, "unenhanced_sommerfeld_coefficient_mJ_per_K2_per_mol_of_atoms": 2.4, "density_g_per_cm3": 6.43, "volume_Å3_per_atom": 23.55, "magnetic_order": "none", "dimensions_of_bonding": 3, "is_polar": false, "nearest_neighbours_Å": {"Zr–Zr": 3.18}, "neighbours": {"Zr1": "12 Zr (6 at 3.18 and 6 at 3.24 Å) [cuboctahedron]", "Zr2": "12 Zr (3 at 3.18, 3 at 3.22 and 6 at 3.24 Å) [anticuboctahedron]"}}, "measured": ["Measured on Zr (P63/mmc): Sommerfeld coefficient 2.78 mJ/(K²·mol of atoms) (normal state, critically selected value, low-temperature calorimetry).", "Measured on Zr (hex, P63/mmc): Sommerfeld coefficient 2.8 mJ/(K²·mol of atoms).", "Measured on Zr (P63/mmc): Sommerfeld coefficient 2.9 mJ/(K²·mol of atoms) (normal state, low-temperature heat capacity).", "Measured on Zr (phase not stated): band gap 0 eV (a metal, no gap).", "Measured on Zr (P63/mmc): band gap 0 eV (a metal, no gap).", "Measured on Zr (hexagonal, P63/mmc): band gap 0 eV (a metal, no gap).", "Measured on Zr (P63/mmc): cohesive energy 6.33 eV per atom (sublimation energy).", "Measured on Zr (hexagonal, P63/mmc): cohesive energy 6.25 eV per atom.", "Measured on Zr (P63/mmc): cohesive energy 610 kJ/mol (heat of sublimation).", "Measured on Zr (α, P63/mmc): density 6.5 g/cm³.", "Measured on Zr (P63/mmc): density 6500 kg/m³, or 6.5 g/cm³ (343 K).", "Measured on Zr (hcp, P63/mmc): density 6.49 g/cm³ (298 K).", "Measured on Zr (Im-3m): volume 23.72 Å³/atom (diffraction)."], "notes_on_the_results": {"notes": ["The formation energy is relative to ω-Zr (lower in r²SCAN than its usual form).", "Another structure of this formula, a measured one (COD 9008523) in space group P6_3/mmc, lies 31 meV per atom below the crystal. That structure has a formation energy of 0.012 eV per atom and 23.5 Å³ per atom, and is listed with 2 atoms in its primitive cell. On its own mesh of k-points, that structure's gap is zero in r²SCAN.", "No lower state came from starting with parallel or opposed spins."]}, "run_times": {"relaxation_and_ground_state": ["The learned potential PET-MAD, first guess at the structure, which DFT may not use (3 atoms): 10 s on 4 vCPUs (Intel Xeon).", "r²SCAN single point, 7 runs: from 5 s (3 atoms, 578 k-points, light settings) to 9 s (6 atoms, 289 k-points, spin-polarised, light settings) on 4 vCPUs (AMD EPYC), summing to 48 s.", "r²SCAN single point (6 atoms, 392 k-points, spin-polarised, light settings): 8 s on 16 vCPUs (AMD EPYC).", "r²SCAN relaxation (3 atoms, 675 k-points, 6 steps): 9 s on 4 vCPUs (AMD EPYC).", "r²SCAN relaxation (3 atoms, 3,267 k-points, 5 steps): 8 s on 16 vCPUs (AMD EPYC).", "r²SCAN single point with band energies (3 atoms, 722 k-points, bands at 319 k-points): 11 s on 4 vCPUs (AMD EPYC).", "Together these used 9.5 vCPU-minutes."]}}